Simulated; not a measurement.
{"fragment": "Al(CH3)2Cl", "formula": "AlC2H6Cl", "face": "Rh(211)", "about": "Part of a network of reactions for the thermal atomic layer deposition of Rh on itself. The slab was cut from the crystal at rev-vdW-DF2's lattice (a = 3.811 Å), and is 8.4 Å thick, with its lowest 50% of atoms held. It has (111) terraces three atoms wide, between (100) steps. In rev-vdW-DF2's tests of this slab with Cl, CO and an adatom, a finer k-mesh than the energies' moved an energy of adsorption by up to 0.02 eV (1.3%), a wider cell (where the site was the same) by 0.006 eV (0.4%), and more held layers by 0.03 eV (1.7%), where the percentages are of those energies' mean size. The clean slab has no moment in rev-vdW-DF2, but r²SCAN+rVV10 has a magnetic state that is 2 meV an atom lower, which isn't used.", "method": "Plane-wave PAW DFT. rev-vdW-DF2 made the structures and vibrations, from starts that learned potentials proposed, and r²SCAN+rVV10, optB88-vdW and RPBE are single points on those structures. optB88-vdW is close kin to rev-vdW-DF2, so their agreement shows little, and RPBE has no dispersion, so it binds large fragments too weakly. A star marks what is adsorbed. Each fragment is alone in its cell on a clean face, where a film that grows is crowded and rough. Energies are electronic, with no zero-point energy unless they say so. The slab is Rh72, with its lowest 36 atoms held, in a cell of 1.07 nm² by 25 Å, with a dipole correction. Its k-mesh is 2×2 shifted for structures and 3×3 for energies, which are extrapolated from a Gaussian smearing of 0.2 eV. Each energy had a search for lower electronic states. rev-vdW-DF2's also tested for a magnet, and the other methods have spin only where it found one. Free molecules and solids were relaxed in rev-vdW-DF2 too, in cells and meshes of their own, and each method has one cutoff for them and the slab. Atoms count as bonded within 1.22 times the sum of their covalent radii plus 0.1 Å, and hollows of different stacking aren't told apart. Wavenumbers are with the slab held still, so by the reduced mass the stretch of a bond to one of its atoms is too low, by up to about half where that atom is much the lighter.", "search": "The learned potential PET-MAD relaxed 112 starts, which were made by bringing the free molecule down onto the face, and as that could put its centre on the slab, 48 more that were docked. It then tried 64 changes to the lowest. Another learned potential relaxed 144 more starts. DFT relaxed 5 of the proposed structures.", "known_errors": ["Against 9 binding energies of H, O and small molecules on Ru, Rh and Ir, derived from measurements, the mean absolute error was 0.33 eV (29% of the mean size) in rev-vdW-DF2, 0.49 (43%) in r²SCAN+rVV10, 0.33 (29%) in optB88-vdW and 0.29 (25%) in RPBE. In rev-vdW-DF2, all of them were too strong. RPBE's error is mostly that of NH₃ and two alkanes, which it binds too weakly or not at all. In rev-vdW-DF2, 7 differences between them of over 0.2 eV (0.61 on average) were 25% off, and 100% had the right sign. So rev-vdW-DF2 missed our pass mark (0.2 eV and 25%, with differences under 50% off and 85% right in sign). Trends between faces are barely tested. No measured case had a halogen, a precursor or a large ligand, or was on Mo or a compound.", "In all 26 whole reactions that were checked against tabulated enthalpies (of metal halides, carbonyls and RuO₄), all four methods put the way from the gaseous precursor to the film too far uphill, by a mean 1.6 to 1.9 eV a molecule (47% to 57% of the mean size). Their spread doesn't show this error, and how it's shared among the steps is unknown.", "A random 75 early fragments were searched again, about three times as hard and from another seed. In rev-vdW-DF2 that found a state over 0.1 eV lower (3% of a mean formation energy) in 6 of them, by at most 0.8 eV. The larger ones among them had had about 50 to 65 starts on PET-MAD, where later ones have 112."], "first_starts_that_became_something_else_on_PET-MAD": {"Al(CH3)* + CH3* + Cl*": 33, "Al(CH3)Cl* + CH3*": 9, "AlCl* + 2 CH3*": 5, "Al(CH3)2* + Cl*": 2}, "adsorption_energy_eV": {"reaction": "Al(CH3)2Cl(g) → Al(CH3)2Cl*", "rev-vdW-DF2": -2.49, "r²SCAN+rVV10": -2.88, "optB88-vdW": -2.47, "RPBE": -1.38, "range": "1.50 eV, 65% of their mean size (0.41 eV without RPBE)", "signs": "agree"}, "formation_energy_eV": {"reaction": "Al(solid) + 2 CH4(g) + HCl(g) → Al(CH3)2Cl* + 1.5 H2(g)", "rev-vdW-DF2": -2.35, "r²SCAN+rVV10": -2.65, "optB88-vdW": -2.54, "RPBE": -1.13, "range": "1.52 eV, 70% of their mean size (0.30 eV without RPBE)", "signs": "agree"}, "desorption": {"about": "Whole, by detailed balance with an ideal gas, assuming that every collision sticks with no barrier, on 15 sites a nm². It may react sooner. The adsorbate's atoms vibrate harmonically on a rigid slab, with imaginary modes and those under 50 cm⁻¹ raised to that, which understates the entropy of what is loosely bound.", "°C": [200, 300, 400], "rev-vdW-DF2_zero_point_change_on_adsorbing_eV": 0.01, "free_energy_of_adsorption_at_10_Pa_eV": {"rev-vdW-DF2": [-1.18, -0.92, -0.66], "r²SCAN+rVV10": [-1.57, -1.3, -1.04], "optB88-vdW": [-1.15, -0.89, -0.63], "RPBE": [-0.07, 0.19, 0.45]}, "log10_rate_constant_per_s": {"rev-vdW-DF2": [-8.7, -4.2, -1.1], "r²SCAN+rVV10": [-12.8, -7.6, -4.0], "optB88-vdW": [-8.4, -4.0, -0.9], "RPBE": [3.2, 5.6, 7.2], "range": [16.0, 13.2, 11.2], "range_without_RPBE": [4.4, 3.6, 3.1]}}, "in_rev-vdW-DF2": {"bonded": "Al to 3 Rh; C to 1 Rh; Cl to 1 Rh", "bonds_to_the_slab_Å": {"Al1–Rh(s)": [2.45, 2.55, 2.74], "C2–Rh(s)": [2.12], "Cl10–Rh(s)": [2.42]}, "own_bonds_Å": {"Al1–C2": 2.42, "Al1–C6": 1.96, "Al1–Cl10": 2.31}, "bader_charge_e": 0.51, "bader_charges_e": {"Al1": 2.15, "C2": -0.33, "C6": -0.71, "Cl10": -0.66}, "work_function_eV": {"clean": 5.15, "with_it": 4.98}, "d_band_centre_of_the_bonded_atoms_when_clean_eV": -1.68, "largest_move_of_a_slab_atom_Å": 0.1, "wavenumbers_cm-1": "40 47 56 91 98 105 136 152 170 192 254 320 435 625 635 654 666 700 1166 1205 1351 1386 1391 1400 2841 2894 2932 2998 3012 3016", "poses_and_their_eV_above_it_on_the_structures_mesh": [["Al to 3 Rh; C to 1 Rh; Cl to 1 Rh", 0.0], ["Al to 4 Rh; C to 1 Rh (×2); Cl to 1 Rh", 0.14]], "structure_Å": "Al1 0.00 0.00 1.71; C2 0.03 2.38 2.12; H3 0.00 1.73 3.02; H4 -0.83 3.06 2.26; H5 0.97 2.95 2.18; C6 -1.25 -0.81 2.98; H7 -0.95 -0.64 4.03; H8 -1.29 -1.90 2.82; H9 -2.26 -0.42 2.82; Cl10 2.17 -0.27 2.45; Rh(s) -0.28 -0.78 -0.70; Rh(s) 2.18 0.06 0.06; Rh(s) 0.01 1.82 0.08"}, "doubts": ["Some of these results are doubtful; see the notes after them."], "notes_on_the_results": {"doubts": ["In DFT 3 of its 5 starts didn't stay whole, and the lowest of those became Al(CH3)* + CH3* + Cl*, so this minimum may be a high and short-lived one, whose energy is no guide to how strongly the face binds it."]}, "run_times": ["a search for a fragment's poses with the learned potential PET-MAD (82 atoms): 1,401 s on 16 vCPUs (AMD EPYC).", "relaxations with a learned potential, and not DFT (82 atoms): 38 s on one shared H100.", "rev-vdW-DF2 relaxation of a slab, 6 runs (72 to 82 atoms): 34 to 565 s each on 16 vCPUs (AMD EPYC, Intel Xeon).", "rev-vdW-DF2 single point on a slab, with a search for lower electronic states, 3 runs (72 to 82 atoms): 25 to 1,130 s each on 16 vCPUs (AMD EPYC, Intel Xeon).", "r²SCAN+rVV10 single point on a slab, with a search for lower electronic states, 2 runs (72 to 82 atoms): 122 to 193 s each on 16 vCPUs (AMD EPYC).", "optB88-vdW single point on a slab, with a search for lower electronic states, 2 runs (72 to 82 atoms): 38 to 197 s each on 16 vCPUs (AMD EPYC, Intel Xeon).", "RPBE single point on a slab, with a search for lower electronic states, 2 runs (72 to 82 atoms): 29 to 175 s each on 16 vCPUs (AMD EPYC, Intel Xeon).", "rev-vdW-DF2 force constants of an adsorbate by finite differences in the DFT code, 2 runs (82 atoms): 590 to 710 s each on 16 vCPUs (AMD EPYC)."]}